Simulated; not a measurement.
{"formula": "Fe3Pt", "space_group": "Pmmm", "property": "orbital make-up of the electronic states", "method": {"name": "r²SCAN, with Löwdin's projections of the states", "program": "our DFT code", "known_error": "In our tests on 61 crystals, our DFT code and VASP agreed within 0.05 eV on a centre and 1 point on a share nine times in ten, but another choice of orbitals often changes a share by 10 to 60% of itself, and typically moves a centre by 0.1 eV, or by 0.3 for an early metal's d and 0.7 for a metal's p."}, "notes": ["Our DFT code projects the states on free atoms' orbitals, made orthogonal by Löwdin's method, and our own script averages over energy, so counts and shares are approximate.", "A shell's centre is the mean energy of the middle 80% of its filled states, over all its element's atoms, and its marks are the means around their 10% and 90% points. Its count includes its share of the bonds, so a formally empty shell has one too.", "Energies are from the Fermi level, and states are counted down to −12 eV. A shell may have gaps between its marks, so its centre is a mean and needn't be a level. Weight in a distant band can pull a mark far out, and the centre too.", "Densities of states are of both spins, and are converged to about 5%, except beside narrow peaks and in dips. Those at the Fermi level are averaged over about 0.1 eV, so beside a steep edge they take in its tail.", "The rest of the states lies in shells that aren't named, such as most elements' outer s, or in no orbital, as between the atoms. Most metals' empty p shells aren't projected on, so their neighbours' counts and shares take in part of that weight.", "These states are calculated without spin–orbit coupling, which would split Pt 5d.", "The remaining notes are on the crystal's structure and ground state.", "r²SCAN puts the magnetic metals Cr, Fe and Co too low in energy beside many of their compounds, so one that has been made can seem unstable, most of all where that element is among its competing phases.", "r²SCAN can give a metal moments that are too large, or that the real one lacks, and can choose the wrong order."], "caution": "The crystal's structure or ground state is in some doubt; see the notes after the results.", "structure": {"cell": {"a": 2.804, "b": 3.16, "c": 5.853}, "sites": [["Fe", "1a", 0, 0, 0], ["Fe", "2t", 0.5, 0.5, 0.2338], ["Pt", "1c", 0, 0, 0.5]], "relaxed_in": "r²SCAN", "starting_structure": "a calculated one from the Alexandria database"}, "values": {"filled_shells": {"Fe 3d": {"electrons_per_atom": 6.7, "centre_eV": -3.03, "lower_mark_eV": -5.2, "upper_mark_eV": -1.1}, "Pt 5d": {"electrons_per_atom": 9.0, "centre_eV": -4.12, "lower_mark_eV": -6.2, "upper_mark_eV": -1.7}}, "states_at_the_fermi_level_per_eV_per_atom": 0.54, "mean_states_per_eV_per_atom_in_ranges_from_the_fermi_level": {"−1.5 to 0 eV": 0.79, "−0.3 to 0 eV": 0.5, "0 to 0.3 eV": 0.57, "0 to 1.5 eV": 0.82}, "shares_at_the_fermi_level_percent": {"Fe 3d": 69, "Pt 5d": 11, "the rest": 19}, "states_at_the_fermi_level_per_eV_per_atom_of_its_element": {"Fe 3d": 0.5, "Pt 5d": 0.25}}, "ground_state": {"method": "r²SCAN", "program": "our DFT code", "energy_above_hull_meV_per_atom": 31, "magnetic_order": "ferromagnetic"}, "notes_on_the_results": {"notes": ["Within 1.5 eV of the Fermi level the density of states, per eV and atom and averaged over about 0.1 eV, is highest (1.54) at −1.40 eV. Within 1.5 eV of the Fermi level it is lowest (0.47) at −0.25 eV.", "The remaining notes are on the crystal's structure and ground state.", "The crystal lies 31 meV per atom above another structure of this formula, one from Alexandria in space group Pm-3n."]}, "run_times": {"this_property": ["Our DFT code, r²SCAN single point with density of states (4 atoms, 858 k-points, 5,313-point k-mesh for the density of states, spin-polarised): 22 s on 16 vCPUs (AMD EPYC)."]}}